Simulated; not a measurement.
{"formula": "Bi4V2O11", "space_group": "P-1", "property": "point defect", "of": {"defect": "interstitial H"}, "method": {"name": "HSE06 supercell at one k-point, with the atoms held where r²SCAN left them after a search in PBEsol, and corrected for its size", "program": "VASP 6.6.1, with our DFT code for the band gap and the permittivities, and pydefect 0.10.1 for the correction"}, "notes": ["Charges from +1 to −1 were calculated, in a supercell of 68 atoms whose images lie 10.1 Å apart. There, at one mean-value k-point, away from Γ, VASP relaxed eleven defect structures with PBEsol, and then, with r²SCAN, the best at each charge that the defect held. A relaxation stops, often at its first step in the second functional, once it is predicted to gain under 4 meV more in the first or 8 meV in the second, and that gain is counted. One that runs out of steps may have up to 50 meV left. The size correction (after Kumagai and Oba) uses a static permittivity of 26 to 53 by axis.", "Only its likeliest places were calculated, so a lower one may have been missed. Only the nearest neighbours are listed, so longer bonds may be left out.", "In such a compound of Bi and V, HSE06's gap may be too wide as well as too narrow, and the levels' depths err with it."], "caution": "The crystal's structure or ground state is in some doubt; see the notes after the results.", "structure": {"cell": {"a": 5.675, "b": 5.665, "c": 8.167, "alpha": 72.41, "beta": 86.84, "gamma": 85.68}, "sites": [["Bi", "2i", 0.2508, 0.4685, 0.6642], ["Bi", "2i", 0.2617, 0.085, 0.346], ["V", "2i", 0.2283, 0.7528, 0.0264], ["O", "1a", 0, 0, 0], ["O", "2i", 0.0168, 0.7629, 0.4939], ["O", "2i", 0.1142, 0.4876, 0.1516], ["O", "2i", 0.3386, 0.7291, 0.8324], ["O", "2i", 0.4376, 0.8053, 0.1438], ["O", "2i", 0.4877, 0.2574, 0.4879]], "relaxed_in": "r²SCAN", "starting_structure": "a calculated one from the Alexandria database"}, "values": {"host_band_gap_eV": 3.3, "stable_charges": [1, 0], "transition_levels": [{"charges": "+1/0", "above_valence_band_eV": 1.91, "below_conduction_band_eV": 1.39}]}, "ground_state": {"method": "r²SCAN", "program": "our DFT code", "energy_above_hull_meV_per_atom": 11, "magnetic_order": "none"}, "notes_on_the_results": {"notes": ["VASP then ran HSE06 on two of the defect's structures and on the perfect cell, with the atoms held. Those are the states that were stable in r²SCAN or might become so, and the hybrid hasn't tested any other charge. The valence-band top is the perfect cell's highest level, moved by r²SCAN's step from its k-point to the true top, and the gap of 3.3 eV is HSE06's by our DFT code. These values leave out spin–orbit coupling, which narrows the ground state's gap by 0.08 eV.", "As the Fermi level rises through the gap, the defect's charge goes from +1 to 0. (+1/0) lies 1.91 eV above the valence-band top and 1.39 eV below the conduction-band bottom. No negative state was found to be stable in the gap.", "Counting from the valence-band top, the study from r²SCAN's energies, in the same gap, has (+1/0) at 2.18 eV.", "At a charge of +1, it has 1 O at 1.07 Å. At a charge of 0, with one unpaired electron and 86% of the atoms' spin on one V, it has 1 O at 0.99 Å.", "The remaining notes are on the crystal's structure and ground state.", "Such an estimate is often off by about 10 meV per atom. The estimate rests on a structure that a learned potential relaxed, and DFT didn't.", "Another structure of this formula, one from the Materials Project in space group P2_1/c, lies 5 meV per atom below the crystal.", "Without spin–orbit coupling, a wide gap in r²SCAN of an oxide of Bi is typically within about 10% of the measured edge of absorption."], "on_the_method": {"known_error": "This sort of defect wasn't checked systematically, but donors' levels deeper than 0.1 eV were 0.3 eV from measured ones on average, and anion vacancies' 0.5 eV."}}, "run_times": {"this_property": ["Our DFT code, r²SCAN single point (17 atoms, 48 k-points): 12 s on 4 vCPUs (AMD EPYC).", "Our DFT code, HSE06 single point with band energies (17 atoms, 48 k-points, bands at 2 k-points): 2.3 min on 16 vCPUs (AMD EPYC).", "Our DFT code, r²SCAN single point with band energies (17 atoms, 80 k-points, bands at 4 k-points): 10 s on 16 vCPUs (AMD EPYC).", "Our DFT code, r²SCAN DFPT Γ-point phonons, permittivity and Born charges with their ground state (17 atoms, 72 k-points, further k-points of its own for the field's response): 67 s on 16 vCPUs (AMD EPYC).", "Our DFT code, r²SCAN DFPT Γ-point phonons with their ground state (17 atoms, 280 k-points): 4.5 min on 16 vCPUs (AMD EPYC).", "pydefect, finite-size charge corrections, 12 runs: 2 to 3 s each on 4 vCPUs (AMD EPYC), summing to 31 s.", "Its runs, timed or not, include those on the perfect crystal, and the semilocal search for the defect's structures."]}}